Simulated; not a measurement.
{"formula": "Cs2NaFeCl6", "space_group": "Fm-3m", "property": "magnetic ground state among collinear orders", "method": {"name": "r²SCAN+U+rVV10 (U = 2.5 eV on Fe)", "program": "dft", "known_error": "On oxides and halides with a U in our tests, it told rightly whether a magnet has a net moment or is an antiferromagnet in 158 of 184, missed measured ordered moments by 0.3 μB on average, and gave an order to 10 of 11 that really have none. Its competing phases and elements may have used one too. Put on one zero, their energies agreed within 0.13 meV per atom in nine of ten, but about one magnetic run in fifty ended in another state."}, "notes": ["The moments are spins alone, and a site's is that within a sphere whose radius is about 0.4 of its atom's shortest bond.", "In our tests on five chlorides and bromides, the gap in r²SCAN with a U was up to 1.5 eV too narrow."], "caution": "Some of these results are doubtful; see the notes after them.", "structure": {"cell": {"a": 10.265}, "sites": [["Cs", "8c", 0.25, 0.25, 0.25], ["Na", "4a", 0, 0, 0], ["Fe", "4b", 0.5, 0.5, 0.5], ["Cl", "24e", 0.2664, 0, 0]], "relaxed_in": "r²SCAN+U+rVV10 (U = 2.5 eV on Fe)", "starting_structure": "a measured one from the Crystallography Open Database"}, "values": {"magnetic_order": "antiferromagnetic", "kind_of_order_is_decided_in_this_method": true, "net_moment_μB_per_formula_unit": 0.0, "site_moments_μB": {"Fe": [4.09, -4.09], "Cl": [0.1, -0.1]}, "list_of_orders": [{"order": "the ground state's order (spins opposed in 2/3 of the Fe–Fe pairs at 7.26 Å)", "energy_meV_per_magnetic_atom": -5.7}, {"order": "spins opposed in half of the Fe–Fe pairs at 7.26 Å", "energy_meV_per_magnetic_atom": -4.4}, {"order": "parallel spins", "energy_meV_per_magnetic_atom": 0}, {"order": "no moments", "energy_meV_per_magnetic_atom": 3209}]}, "ground_state": {"method": "r²SCAN+U+rVV10", "program": "dft", "energy_above_hull_meV_per_atom": 0}, "notes_on_the_results": {"notes": ["By their coarse meshes of k-points, the list's energies can be several meV off.", "Spins are opposed in 2/3 of the Fe–Fe pairs at 7.26 Å and in none at 10.27 Å. The spins form alternating (100) layers, 5.1 Å apart.", "This is the lowest state found from four collinear starts. The list's distances and energies, per Fe, are from rougher runs with fewer k-points, on the structure relaxed from parallel spins. With the full k-points, and relaxed only where that promised a gain, this state lies 5.7 meV per Fe below parallel spins. Relaxing this order promised next to no gain, so its structure is the one to which the parallel start relaxed. In the list, the state at +3209 is a metal."]}}